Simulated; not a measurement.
{"formula": "Ag5ScF8", "space_group": "C2", "property": "Bader charges", "method": {"name": "r²SCAN, with Bader's analysis of the density", "program": "our DFT code", "known_error": "In our tests on over 100 crystals, our DFT code's and VASP's mean charges of an element differed by 0.01 e in the median, and by about 0.3 e at most, in perchlorates, where our DFT code's match a calculation with all the electrons."}, "notes": ["A Bader charge is not an oxidation state: in a salt it's usually smaller, and in an alloy it also counts how the atoms share the space.", "Our own script averages the atoms' charges, and gives any maximum of the density on a bond between two like atoms of a non-metal or metalloid to those atoms.", "The remaining notes are on the crystal's structure and ground state.", "r²SCAN puts Cu's and Ag's filled d levels too high, so such a compound's gap is typically 1 to 2 eV too narrow, and can close."], "values": {"mean_charges_e": {"Ag": 0.77, "Sc": 2.23, "F": -0.76}, "mean_basin_volumes_Å3": {"Ag": 18.5, "Sc": 8.1, "F": 13.0}}, "structure": {"cell": {"a": 9.285, "b": 7.385, "c": 7.308, "beta": 125.32}, "sites": [["Ag", "2a", 0, 0, 0], ["Ag", "4c", 0.1649, 0.2396, 0.5366], ["Ag", "4c", 0.1527, 0.4824, 0.9844], ["Sc", "2b", 0, 0.7411, 0.5], ["F", "4c", 0.0013, 0.7457, 0.2223], ["F", "4c", 0.0999, 0.1983, 0.8356], ["F", "4c", 0.1863, 0.5468, 0.6514], ["F", "4c", 0.1976, 0.9225, 0.6272]], "relaxed_in": "r²SCAN", "starting_structure": "a calculated one from the Alexandria database"}, "ground_state": {"method": "r²SCAN", "program": "our DFT code", "energy_above_hull_meV_per_atom": 29, "magnetic_order": "none"}, "notes_on_the_results": {"notes": ["The remaining notes are on the crystal's structure and ground state.", "Another structure of this formula, one built by analogy with a form of TlAg₅F₈, in space group I-4, lies 13 meV per atom below the crystal."]}, "run_times": {"this_property": ["Our DFT code, r²SCAN single point with Bader charges (14 atoms, 192 k-points): 47 s on 4 vCPUs (AMD EPYC)."]}}